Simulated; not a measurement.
{"molecule": "ZrCl4(NMe3)", "what": "How tetrachloro(trimethylamine)zirconium ionises, takes up an electron and breaks into ions, in the gas", "formula": "C3H9Cl4NZr", "ligands": {"NMe3": "trimethylamine"}, "about": "Each species is calculated as one molecule in vacuum, in its lowest form found. Molecules are chosen to fill series, and some have never been made.", "series": ["The ions of MCl4(NMe3), in the gas", "The ions of ZrCl4L (L neutral), in the gas", "Ions by the loss of Cl from MCl4(NMe3), in the gas", "Ions by the loss of Cl from ZrCl4L (L neutral), in the gas", "Ions by the loss of NMe3 from MCl4(NMe3), in the gas", "Ions by the loss of L from ZrCl4L (L neutral), in the gas"], "method": {"program": "PySCF 2.15.1, with density fitting. Our own code converges most of its orbitals, by direct minimisation, moves the atoms, and does some of its sums in a faster order.", "structures": "Relaxed in ωB97X-D3(BJ) and def2-TZVP (def2-SVP on C and H past 12 atoms), with core potentials beyond Kr, and with diffuse s and p functions for an anion. Differences of its forces gave the harmonic vibrations. Hirshfeld's charges and spins rest on spherical, spin-restricted Hartree–Fock atoms in their ground configurations, with fractional fillings.", "search": "A neutral's shapes, conformers and spins were searched with the learned potential OrbMol-v2, and then with DFT. Each ion was relaxed in its likely spins, first in def2-SVP, from the neutral's structure, from forms that the potential proposed and, with up to 8 atoms, from stretched and bent ones. It's the lowest form that any start reached, even if its bonds changed. Other isomers weren't searched for, and may lie lower.", "energies": "Differences of single points on those structures, with all electrons and scalar relativity (X2C), in x2c-TZVPPall with diffuse s, p and d functions (on H, x2c-TZVPall with a diffuse s). Each electronic state is the lowest found in ωB97X-D3(BJ), and the other methods start from it. Open shells are unrestricted, and so is a singlet where that was found to lower it. The main method is ωB97M-V, whose VV10 term is added after convergence, and B2GP-PLYP is a double hybrid. Each species has the spin that is lowest in ωB97M-V, unless all three other functionals put another lower. PBE0, and r²SCAN more so, tend to spread a hole or an extra electron too widely, which makes such ions too stable. An anion counts only if it holds its electron, in ωB97M-V and at its own structure, since the energy of one that doesn't depends on the basis.", "shared_terms": "Every method's value includes the same spin–orbit shift, from two-component X2C with Boettger's screening, in a split-valence basis, with 30% exact and 70% non-collinear Slater exchange, whose spin part is scaled where a transition metal's spin would otherwise change. In tests that scaling itself lowered a state by up to 0.14 eV (2% of an ionisation energy), and which states had it isn't recorded. The shift can also miss much of a degenerate level's lowering, which matters most in small radicals of heavy metals. Adiabatic values and thresholds are for 0 K, with the same unscaled zero-point energies. Vertical ones have none. An affinity is positive where the anion lies below the neutral.", "neutrals_whose_search_was_refined_in_PBE0-D3(BJ)_in_dft": ["ZrCl4(NMe3)", "ZrCl4", "NMe3"]}, "checks_against_measurements": ["On 24 measured vertical ionisation energies of transition metals' compounds (d⁰ and d¹⁰ halides and oxides, metallocenes and two carbonyls), ωB97M-V is off by a mean of 0.22 eV (2.3%), which passes the limit of 5% that was set beforehand, as do its trends. It had no case like this one, so this counts as unchecked.", "On 23 measured adiabatic ionisation energies of transition metals' compounds (small oxides, carbonyls, Cp compounds and three monofluorides), ωB97M-V is off by a mean of 0.22 eV (2.9%), which passes the limit of 5% that was set beforehand, as do its trends. It had no case like this one, so this counts as unchecked.", "On 36 measured adiabatic electron affinities of transition metals' compounds (mostly oxides and carbonyls, with only two halides), ωB97M-V is off by a mean of 0.20 eV (9.8%), which passes the limit of 12% that was set beforehand, as do its trends. It had no case like this one, so this counts as unchecked.", "On 14 measured vertical detachment energies (two thirds of them of metal halides' closed-shell anions), ωB97M-V is off by a mean of 0.13 eV (2.7%), but that is too few to judge. It gave no value for 1 more. Its mean signed error is -2.0%, and its largest is 0.22 eV. Its differences between related molecules are 17% off, and 5 of the 5 that are clearly not zero have the right sign. The other methods' mean errors are PBE0-D3(BJ) 11.1% on 14, r²SCAN-D4 15.0% on 14, B2GP-PLYP-D3(BJ) 5.4% on 14, CCSD(T) 1.2% on 14.", "On 16 measured thresholds of dissociative ionisation (of halomethanes, three hydrides and three carbonyls), ωB97M-V is off by a mean of 0.25 eV (2.1%), which passes the limit of 3% that was set beforehand, as do its trends. It had no case like this one, so this counts as unchecked.", "Vertical affinities and the other thresholds have no check of their own."], "check_of_the_search": "120 of these molecules, of up to 25 atoms, were drawn at random and calculated again from other starts, with twice the search. Of 63 main-group ones, 59 kept their ionisation energies and adiabatic affinity within 0.05 eV (about 0.5% of an ionisation energy), and in 1 a value changed by over 0.2 eV or only one search found the ion. Of 57 with a transition metal, 54 kept their ionisation energies and adiabatic affinity within 0.05 eV (about 0.5% of an ionisation energy), and in none a value changed by over 0.2 eV or only one search found the ion.", "check_in_a_second_code": "Psi4 1.11 repeated ωB97M-V's single points for 56 small molecules drawn at random, from its own first guess and with no search for the electronic state. Of 99 adiabatic ionisation energies and affinities, 88 agree within 0.02 eV (about 0.2% of an ionisation energy, or 1% of an affinity), and 9 differ by over 0.1 eV. In 8 of those Psi4's total energies are the higher, as they would be if it stopped in a higher state. The median difference is 0.3 meV. ", "doubts": ["Some of these results are doubtful; see the notes after them."], "ionisation": {"vertical_ionisation_energy": {"eV": {"ωB97M-V": 10.64, "PBE0-D3(BJ)": 10.21, "r²SCAN-D4": 9.87, "B2GP-PLYP-D3(BJ)": 10.57}, "agreement": "They agree on its sign, and span 0.77 eV (7% of ωB97M-V's).", "of_which_eV": {"spin–orbit": -0.02}}, "adiabatic_ionisation_energy": {"the_ion_is": "loosely held pieces", "eV": {"ωB97M-V": 8.48, "PBE0-D3(BJ)": 8.23, "r²SCAN-D4": 8.14, "B2GP-PLYP-D3(BJ)": 8.54}, "agreement": "They agree on its sign, and span 0.40 eV (5% of ωB97M-V's).", "of_which_eV": {"zero-point": -0.12, "spin–orbit": 0.0}}, "the_ion's_relaxation_from_the_neutral's_structure_in_ωB97M-V_eV": -2.05, "the_orbital_that_is_emptied_in_ωB97M-V": {"percent_on": {"N 2p": 49, "Cl 3p": 22, "H 1s": 16, "C 2p": 7}, "rms_radius_Å": 2.3, "without_that_electron_it_is_a": "doublet"}, "notes": ["ZrCl4(NMe3)⁺ has 1 stretched or broken Zr–N bond (4.17 Å). Without the long bond, its pieces are ZrCl4 (Hirshfeld charge +0.10) and C3H9N (Hirshfeld charge +0.90).", "A spectrum is unlikely to show the adiabatic value, since that form is so unlike the neutral, and a barrier may lie between them."]}, "attachment": {"vertical_electron_affinity": {"eV": {"ωB97M-V": 0.86, "PBE0-D3(BJ)": 0.79, "r²SCAN-D4": 0.66, "B2GP-PLYP-D3(BJ)": 0.67}, "agreement": "They agree on its sign, and span 0.20 eV (23% of ωB97M-V's).", "of_which_eV": {"spin–orbit": 0.02}}, "adiabatic_electron_affinity": {"eV": {"ωB97M-V": 1.33, "PBE0-D3(BJ)": 1.19, "r²SCAN-D4": 1.09, "B2GP-PLYP-D3(BJ)": 1.1}, "agreement": "They agree on its sign, and span 0.24 eV (18% of ωB97M-V's).", "of_which_eV": {"zero-point": 0.04, "spin–orbit": 0.0}}, "anion's_vertical_detachment_energy": {"eV": {"ωB97M-V": 1.65, "PBE0-D3(BJ)": 1.53, "r²SCAN-D4": 1.37, "B2GP-PLYP-D3(BJ)": 1.42}, "agreement": "They agree on its sign, and span 0.28 eV (17% of ωB97M-V's).", "of_which_eV": {"spin–orbit": 0.0}}, "the_ion's_relaxation_from_the_neutral's_structure_in_ωB97M-V_eV": -0.45, "the_extra_electron's_orbital_in_the_relaxed_anion_in_ωB97M-V": {"percent_on": {"Zr 4d": 74, "Cl 3p": 15, "beyond the free atoms' filled and partly filled shells": 10}, "rms_radius_Å": 1.6, "without_that_electron_it_is_a": "singlet"}}, "breaking": {"a_threshold_is": "The least energy that an electron has to bring, for two parts at rest in their lowest forms. An ion can appear later than that, since no barrier or rate of breaking is calculated, and attachment happens only at the molecule's resonances, which aren't calculated either. A negative threshold means that the step gives out energy. To break a bond into neutrals or an ion pair, an electron usually has to excite the molecule first, which can take several eV more than the energy given. Only the breaks that are listed were calculated, and another, such as one within a ligand or the loss of H2 or HX, may need less.", "breaks": [{"parts": [{"species": "ZrCl3(NMe3)", "name": "trichloro(trimethylamine)zirconium", "spins": {"ZrCl3(NMe3)": "doublet", "ZrCl3(NMe3)⁺": "singlet", "ZrCl3(NMe3)⁻": "triplet"}, "in_ωB97M-V_eV": {"adiabatic ionisation energy": 5.84, "adiabatic electron affinity": 0.63}}, {"species": "Cl", "name": "chlorine atom", "spins": {"Cl": "doublet", "Cl⁺": "triplet", "Cl⁻": "singlet"}, "in_ωB97M-V_eV": {"adiabatic ionisation energy": 12.99, "adiabatic electron affinity": 3.59}}], "thresholds": [{"bond dissociation energy at 0 K": "ZrCl4(NMe3) → ZrCl3(NMe3) + Cl", "eV": {"ωB97M-V": 4.65, "PBE0-D3(BJ)": 4.63, "r²SCAN-D4": 4.73, "B2GP-PLYP-D3(BJ)": 4.76}, "agreement": "They agree on its sign, and span 0.13 eV (3% of ωB97M-V's).", "of_which_eV": {"zero-point": -0.07, "spin–orbit": -0.04}}, {"dissociative ionisation": "e⁻ + ZrCl4(NMe3) → ZrCl3(NMe3)⁺ + Cl + 2 e⁻", "eV": {"ωB97M-V": 10.49, "PBE0-D3(BJ)": 10.37, "r²SCAN-D4": 10.42, "B2GP-PLYP-D3(BJ)": 10.43}, "agreement": "They agree on its sign, and span 0.12 eV (1% of ωB97M-V's).", "of_which_eV": {"zero-point": -0.06, "spin–orbit": -0.04}, "dissociation_energy_of_ZrCl4(NMe3)⁺_into_these_in_ωB97M-V_eV": 2.01}, {"dissociative ionisation": "e⁻ + ZrCl4(NMe3) → ZrCl3(NMe3) + Cl⁺ + 2 e⁻", "eV": {"ωB97M-V": 17.64, "PBE0-D3(BJ)": 17.6, "r²SCAN-D4": 17.76, "B2GP-PLYP-D3(BJ)": 17.65}, "agreement": "They agree on its sign, and span 0.16 eV (1% of ωB97M-V's).", "of_which_eV": {"zero-point": -0.07, "spin–orbit": -0.01}, "dissociation_energy_of_ZrCl4(NMe3)⁺_into_these_in_ωB97M-V_eV": 9.16}, {"dissociative attachment": "e⁻ + ZrCl4(NMe3) → ZrCl3(NMe3)⁻ + Cl", "eV": {"ωB97M-V": 4.02, "PBE0-D3(BJ)": 4.01, "r²SCAN-D4": 4.13, "B2GP-PLYP-D3(BJ)": 4.27}, "agreement": "They agree on its sign, and span 0.26 eV (6% of ωB97M-V's).", "of_which_eV": {"zero-point": -0.1, "spin–orbit": -0.04}, "dissociation_energy_of_ZrCl4(NMe3)⁻_into_these_in_ωB97M-V_eV": 5.36}, {"dissociative attachment": "e⁻ + ZrCl4(NMe3) → ZrCl3(NMe3) + Cl⁻", "eV": {"ωB97M-V": 1.07, "PBE0-D3(BJ)": 1.11, "r²SCAN-D4": 1.16, "B2GP-PLYP-D3(BJ)": 1.26}, "agreement": "They agree on its sign, and span 0.19 eV (18% of ωB97M-V's).", "of_which_eV": {"zero-point": -0.07, "spin–orbit": 0.0}, "dissociation_energy_of_ZrCl4(NMe3)⁻_into_these_in_ωB97M-V_eV": 2.4}, {"ion pair": "e⁻ + ZrCl4(NMe3) → ZrCl3(NMe3)⁺ + Cl⁻ + e⁻", "eV": {"ωB97M-V": 6.9, "PBE0-D3(BJ)": 6.85, "r²SCAN-D4": 6.85, "B2GP-PLYP-D3(BJ)": 6.92}, "agreement": "They agree on its sign, and span 0.07 eV (1% of ωB97M-V's).", "of_which_eV": {"zero-point": -0.06, "spin–orbit": 0.0}}]}, {"parts": [{"species": "ZrCl4", "name": "zirconium tetrachloride", "spins": {"ZrCl4": "singlet", "ZrCl4⁺": "doublet", "ZrCl4⁻": "doublet"}, "in_ωB97M-V_eV": {"adiabatic ionisation energy": 11.3, "adiabatic electron affinity": 1.69}}, {"species": "NMe3", "name": "trimethylamine", "spins": {"NMe3": "singlet", "NMe3⁺": "doublet"}, "in_ωB97M-V_eV": {"adiabatic ionisation energy": 7.72}, "notes": ["No form of NMe3⁻ was found that holds its electron and lies less than 1 eV above NMe3, in ωB97X-D3(BJ) and without zero-point energy."]}], "thresholds": [{"bond dissociation energy at 0 K": "ZrCl4(NMe3) → ZrCl4 + NMe3", "eV": {"ωB97M-V": 1.06, "PBE0-D3(BJ)": 0.99, "r²SCAN-D4": 0.95, "B2GP-PLYP-D3(BJ)": 1.14}, "agreement": "They agree on its sign, and span 0.19 eV (18% of ωB97M-V's).", "of_which_eV": {"zero-point": -0.1, "spin–orbit": 0.0}}, {"dissociative ionisation": "e⁻ + ZrCl4(NMe3) → ZrCl4⁺ + NMe3 + 2 e⁻", "eV": {"ωB97M-V": 12.36, "PBE0-D3(BJ)": 12.1, "r²SCAN-D4": 12.02, "B2GP-PLYP-D3(BJ)": 12.43}, "agreement": "They agree on its sign, and span 0.41 eV (3% of ωB97M-V's).", "of_which_eV": {"zero-point": -0.11, "spin–orbit": 0.0}, "dissociation_energy_of_ZrCl4(NMe3)⁺_into_these_in_ωB97M-V_eV": 3.88}, {"dissociative ionisation": "e⁻ + ZrCl4(NMe3) → ZrCl4 + NMe3⁺ + 2 e⁻", "eV": {"ωB97M-V": 8.79, "PBE0-D3(BJ)": 8.55, "r²SCAN-D4": 8.41, "B2GP-PLYP-D3(BJ)": 8.84}, "agreement": "They agree on its sign, and span 0.43 eV (5% of ωB97M-V's).", "of_which_eV": {"zero-point": -0.15, "spin–orbit": 0.0}, "dissociation_energy_of_ZrCl4(NMe3)⁺_into_these_in_ωB97M-V_eV": 0.3}, {"dissociative attachment": "e⁻ + ZrCl4(NMe3) → ZrCl4⁻ + NMe3", "eV": {"ωB97M-V": -0.63, "PBE0-D3(BJ)": -0.59, "r²SCAN-D4": -0.57, "B2GP-PLYP-D3(BJ)": -0.39}, "agreement": "They agree on its sign, and span 0.24 eV (38% of ωB97M-V's).", "of_which_eV": {"zero-point": -0.13, "spin–orbit": 0.0}, "dissociation_energy_of_ZrCl4(NMe3)⁻_into_these_in_ωB97M-V_eV": 0.7}, {"ion pair": "e⁻ + ZrCl4(NMe3) → ZrCl4⁻ + NMe3⁺ + e⁻", "eV": {"ωB97M-V": 7.09, "PBE0-D3(BJ)": 6.97, "r²SCAN-D4": 6.9, "B2GP-PLYP-D3(BJ)": 7.32}, "agreement": "They agree on its sign, and span 0.42 eV (6% of ωB97M-V's).", "of_which_eV": {"zero-point": -0.17, "spin–orbit": 0.0}}]}], "notes": ["In ωB97M-V the lowest dissociative ionisation here is e⁻ + ZrCl4(NMe3) → ZrCl4 + NMe3⁺ + 2 e⁻, at 8.79 eV. It's the lowest in the other methods too.", "In ωB97M-V the lowest dissociative attachment here is e⁻ + ZrCl4(NMe3) → ZrCl4⁻ + NMe3, at -0.63 eV. It's the lowest in the other methods too."]}, "structures": [{"species": "ZrCl4(NMe3)", "spin": "singlet", "in_ωB97X-D3(BJ)": {"parts": [{"part": "Zr", "count": 1, "Hirshfeld_charge_e": 0.56}, {"part": "Cl", "count": 4, "distances_Å": {"Zr–Cl": 2.352}, "Hirshfeld_charge_e": -0.19}, {"part": "NMe3", "count": 1, "distances_Å": {"Zr–N": 2.47}, "Hirshfeld_charge_e": 0.21}], "angles_degrees": {"Cl–Zr–Cl": [96, 119], "Cl–Zr–N": [84, 180]}, "zero_point_energy_eV": 3.535, "atoms_Å": "Zr 0.000 0.000 0.000; Cl -0.870 -1.006 1.939; Cl 1.747 1.128 1.077; Cl 1.365 -1.272 -1.431; Cl -1.049 1.926 -0.848; C -1.834 -0.900 -2.582; N -1.846 -1.189 -1.131; C -3.150 -0.761 -0.577; C -1.711 -2.651 -0.941; H -0.878 -1.221 -3.015; H -2.657 -1.441 -3.083; H -1.960 0.177 -2.746; H -3.972 -1.289 -1.091; H -3.274 0.320 -0.718; H -3.190 -0.991 0.495; H -1.728 -2.887 0.131; H -0.761 -2.993 -1.370; H -2.544 -3.176 -1.440"}}, {"species": "ZrCl4(NMe3)⁺", "spin": "doublet", "⟨S²⟩_in_ωB97M-V": 0.75, "starts_relaxed": {"by the learned potential": 23, "by DFT": 3}, "in_ωB97X-D3(BJ)": {"parts": [{"part": "Zr", "count": 1, "Hirshfeld_charge_e": 0.65, "Hirshfeld_spin": 0.0}, {"part": "Cl", "count": 3, "distances_Å": {"Zr–Cl": 2.322}, "Hirshfeld_charge_e": -0.15, "Hirshfeld_spin": 0.0}, {"part": "Cl", "count": 1, "distances_Å": {"Zr–Cl": 2.289}, "Hirshfeld_charge_e": -0.1, "Hirshfeld_spin": 0.0}, {"part": "NMe3", "count": 1, "distances_Å": {"Zr–N": 4.166}, "Hirshfeld_charge_e": 0.9, "Hirshfeld_spin": 1.0}], "angles_degrees": {"Cl–Zr–Cl": [105, 113, 114], "Cl–Zr–N": [66, 67, 179]}, "zero_point_energy_eV": 3.419, "atoms_Å": "Zr 0.000 0.000 0.000; Cl -1.244 -1.377 1.396; Cl 1.715 1.074 1.070; Cl 0.699 -1.381 -1.731; Cl -1.549 1.437 -0.959; C -2.681 -1.521 -3.201; N -3.120 -1.994 -1.909; C -4.084 -1.232 -1.151; C -2.653 -3.267 -1.411; H -1.922 -2.193 -3.618; H -3.558 -1.464 -3.870; H -2.275 -0.501 -3.086; H -5.007 -1.831 -1.056; H -4.294 -0.278 -1.648; H -3.683 -1.062 -0.138; H -3.058 -3.460 -0.412; H -1.550 -3.254 -1.386; H -2.966 -4.056 -2.118"}}, {"species": "ZrCl4(NMe3)⁻", "spin": "doublet", "⟨S²⟩_in_ωB97M-V": 0.75, "starts_relaxed": {"by the learned potential": 23, "by DFT": 2}, "in_ωB97X-D3(BJ)": {"parts": [{"part": "Zr", "count": 1, "Hirshfeld_charge_e": 0.34, "Hirshfeld_spin": 0.79}, {"part": "Cl", "count": 2, "distances_Å": {"Zr–Cl": 2.467}, "Hirshfeld_charge_e": -0.33, "Hirshfeld_spin": 0.06}, {"part": "Cl", "count": 1, "distances_Å": {"Zr–Cl": 2.461}, "Hirshfeld_charge_e": -0.39, "Hirshfeld_spin": 0.05}, {"part": "Cl", "count": 1, "distances_Å": {"Zr–Cl": 2.456}, "Hirshfeld_charge_e": -0.31, "Hirshfeld_spin": 0.02}, {"part": "NMe3", "count": 1, "distances_Å": {"Zr–N": 2.529}, "Hirshfeld_charge_e": 0.01, "Hirshfeld_spin": 0.04}], "angles_degrees": {"Cl–Zr–Cl": [94, 96, 100, 111, 118, 127], "Cl–Zr–N": [83, 84, 177]}, "zero_point_energy_eV": 3.491, "atoms_Å": "Zr 0.000 0.000 0.000; Cl -0.993 -1.012 2.019; Cl 1.920 1.174 0.996; Cl 1.400 -1.429 -1.425; Cl -1.230 2.018 -0.678; C -1.841 -0.909 -2.582; N -1.898 -1.216 -1.147; C -3.192 -0.775 -0.605; C -1.760 -2.664 -0.938; H -0.875 -1.242 -2.986; H -2.662 -1.418 -3.128; H -1.929 0.177 -2.722; H -4.024 -1.308 -1.110; H -3.304 0.306 -0.757; H -3.224 -0.985 0.473; H -1.776 -2.875 0.140; H -0.802 -3.004 -1.351; H -2.589 -3.210 -1.433"}}], "notes_on_the_results": {"doubts": ["The singlet of ZrCl3(NMe3)⁻ lies too close to its triplet to be sure of its spin."]}, "run_times": ["ωB97X-D3(BJ) relaxations of a neutral species, with its vibrations, and its single points in four functionals and with spin–orbit coupling, and its ions at that structure, its Hartree–Fock orbitals and its dipole in small fields, in PySCF (18 atoms): 1,475 s on 16 vCPUs (AMD EPYC).", "search over the ions' shapes, conformers and spins, with the learned potential OrbMol-v2, 4 runs (5 to 18 atoms): 18 to 82 s each on 4 vCPUs (AMD EPYC).", "ωB97X-D3(BJ) relaxations of a cation, with its vibrations, and its single points in four functionals and with spin–orbit coupling, in PySCF (18 atoms): 1,464 s on 16 vCPUs (AMD EPYC).", "ωB97X-D3(BJ) relaxations of an anion, with its vibrations, and its single points in four functionals and with spin–orbit coupling, in PySCF (18 atoms): 1,510 s on 16 vCPUs (AMD EPYC).", "search over shapes, conformers and spins, with the learned potential OrbMol-v2 (17 atoms): 35 s on 4 vCPUs (Intel Xeon).", "ωB97X-D3(BJ) relaxations of a neutral species, with its vibrations, and its single points in four functionals and with spin–orbit coupling, and its ions at that structure, its Hartree–Fock orbitals and its dipole in small fields, in PySCF, 2 runs (5 to 17 atoms): 397 to 3,125 s each on 8 vCPUs (AMD EPYC, Intel Xeon).", "ωB97X-D3(BJ) relaxations of a cation, with its vibrations, and its single points in four functionals and with spin–orbit coupling, in PySCF, 2 runs (5 to 17 atoms): 734 to 1,131 s each on 8 vCPUs (AMD EPYC).", "ωB97X-D3(BJ) relaxations of an anion, with its vibrations, and its single points in four functionals and with spin–orbit coupling, in PySCF, 2 runs (5 to 17 atoms): 540 to 2,932 s each on 8 vCPUs (AMD EPYC).", "ωB97X-D3(BJ) relaxations of a neutral species, with its vibrations, and its single points in four functionals and with spin–orbit coupling, and its ions at that structure, its Hartree–Fock orbitals and its dipole in small fields, in PySCF, 2 runs (1 to 13 atoms): 20 to 304 s each on 4 vCPUs (AMD EPYC).", "ωB97X-D3(BJ) relaxations of a cation, with its vibrations, and its single points in four functionals and with spin–orbit coupling, in PySCF, 2 runs (1 to 13 atoms): 14 to 242 s each on 4 vCPUs (AMD EPYC).", "ωB97X-D3(BJ) relaxations of an anion, with its vibrations, and its single points in four functionals and with spin–orbit coupling, in PySCF (1 atoms): 13 s on 4 vCPUs (AMD EPYC).", "ωB97X-D3(BJ) relaxations of an anion, in PySCF (13 atoms): 129 s on 4 vCPUs (AMD EPYC)."]}